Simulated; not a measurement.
{"formula": "NbSe2Cl2", "space_group": "P-1", "property": "lattice thermal conductivity", "of": {"temperature_K": 300}, "method": {"name": "the phonons' Boltzmann equation with three-phonon, four-phonon and isotope scattering, and wave-like tunnelling between branches, on forces from r²SCAN+rVV10", "program": "The DFT code, phono3py 4.13 and FourPhonon 1.3, with our own scripts for the force constants", "known_error": "In our test of r²SCAN+rVV10 near 300 K on 14 crystals of layers or chains, and none of molecules, it was typically a factor of 1.4 from the measured value, and mostly too high."}, "notes": ["The conductivity is a mean over directions, for the perfect lattice as it is at 0 K, whether or not that survives to this temperature.", "The force constants were fitted to the forces in 142 randomly displaced supercells, with Born charges found by perturbation theory with r²SCAN.", "Across weak bonds the value is the least sure: in three layered crystals, other random supercells moved it by 11 to 24%, and the ratio of the best direction to the worst by up to 37%.", "The strongest bonds set the cubic forces' share, which says little of a loosely held atom.", "The carriers' medians are weighted by the heat that each mode carries, and that of the free path needn't be the product of the other two. These medians follow whichever modes still carry the heat, so more scattering can raise them.", "The carriers' speed along a direction is only its part that way, and the figures that name no direction are of the mean.", "Branches are counted from the lowest at each wavevector.", "The phonons' mesh has 891 wavevectors, and a listed mode's share of the heat is that of all its equivalent wavevectors together. The modes nearest Γ also stand for the longer waves that the mesh misses, so their shares, and those of the lowest frequencies, depend on the mesh.", "Tunnelling between branches is in the conductivity, and is left out of the shares of the heat and of the medians.", "An element's sites are numbered in the order in which the structure lists them.", "Wavevectors q are in the reciprocal axes of the conventional cell.", "The remaining notes are on the crystal's structure and ground state.", "The gap in r²SCAN+rVV10 is typically 20 to 30% too narrow, by our tests."], "structure": {"cell": {"a": 6.346, "b": 6.54, "c": 7.294, "alpha": 66.94, "beta": 68.6, "gamma": 60.99}, "sites": [["Nb", "2i", 0.128, 0.2427, -0.0001], ["Se", "2i", 0.0837, 0.6048, 0.6672], ["Se", "2i", 0.2684, 0.4539, 0.1455], ["Cl", "2i", 0.1594, 0.9871, 0.7836], ["Cl", "2i", 0.4229, 0.8534, 0.2175]], "relaxed_in": "r²SCAN+rVV10", "starting_structure": "a measured one from the Crystallography Open Database"}, "values": {"conductivity_W_per_m_K": 4.6, "conductivity_by_axis_W_per_m_K": {"a": 5.0, "b": 7.2, "c": 2.0}, "principal_conductivities_W_per_m_K": [1.1, 5.0, 7.8], "isotopically_pure_conductivity_W_per_m_K": 4.7, "conductivity_in_100_nm_grains_W_per_m_K": 2.8, "conductivity_by_axis_within_one_100_nm_grain_W_per_m_K": {"a": 3.2, "b": 4.4, "c": 1.1}, "frequency_below_which_heat_is_carried_in_100_nm_grains_cm-1": {"50%": 48, "90%": 88}, "percent_of_heat_by_the_lowest_three_branches_in_100_nm_grains": 80, "lattice_thermal_diffusivity_mm2_per_s": 2.9, "isochoric_heat_capacity_MJ_per_m3_K": 1.61, "heat_carriers": {"median_free_path_nm": 56, "median_speed_km_per_s": 2.5, "median_lifetime_ps": 19, "percent_of_heat_capacity_that_carries_half_the_heat": 1.2}, "heat_carriers_along_the_best_direction": {"median_speed_km_per_s": 2.6, "median_lifetime_ps": 18, "percent_of_heat_capacity_that_carries_half_the_heat": 0.79}, "heat_carriers_along_the_worst_direction": {"median_speed_km_per_s": 1.3, "median_lifetime_ps": 46, "percent_of_heat_capacity_that_carries_half_the_heat": 0.15}, "frequency_below_which_heat_is_carried_cm-1": {"50%": 39, "90%": 77}, "percent_of_heat_by_frequency_cm-1": {"0 to 20": 12, "20 to 30": 15, "30 to 40": 24, "40 to 50": 13, "50 to 60": 16, "60 to 70": 6, "70 to 80": 5, "80 to 90": 4, "90 to 100": 2, "over 100": 4}, "percent_of_heat_by_branch": {"1": 21, "2": 31, "3": 34, "4": 5, "5": 3, "6": 2, "7 to 30": 4}, "modes_that_carry_the_most_heat": [{"branch": 3, "at": "q = (0, 1/9, 0)", "equivalent_wavevectors": 2, "frequency_cm-1": 31, "speed_km_per_s": 4.7, "lifetime_ps": 69, "percent_of_heat": 2.6}, {"branch": 3, "at": "q = (0, 1/9, 1/9)", "equivalent_wavevectors": 2, "frequency_cm-1": 32, "speed_km_per_s": 4.7, "lifetime_ps": 59, "percent_of_heat": 2.0}, {"branch": 3, "at": "q = (1/11, 0, 0)", "equivalent_wavevectors": 2, "frequency_cm-1": 26, "speed_km_per_s": 4.8, "lifetime_ps": 42, "percent_of_heat": 1.4}, {"branch": 3, "at": "q = (0, 1/9, −1/9)", "equivalent_wavevectors": 2, "frequency_cm-1": 33, "speed_km_per_s": 4.5, "lifetime_ps": 55, "percent_of_heat": 1.4}, {"branch": 2, "at": "q = (1/11, 1/9, 1/9)", "equivalent_wavevectors": 2, "frequency_cm-1": 14, "speed_km_per_s": 2.3, "lifetime_ps": 150, "percent_of_heat": 1.3}, {"branch": 2, "at": "q = (1/11, 0, 1/9)", "equivalent_wavevectors": 2, "frequency_cm-1": 14, "speed_km_per_s": 2.5, "lifetime_ps": 120, "percent_of_heat": 1.1}, {"branch": 3, "at": "q = (1/11, 0, 1/9)", "equivalent_wavevectors": 2, "frequency_cm-1": 27, "speed_km_per_s": 4.7, "lifetime_ps": 35, "percent_of_heat": 1.1}, {"branch": 3, "at": "q = (1/11, 1/9, 1/9)", "equivalent_wavevectors": 2, "frequency_cm-1": 31, "speed_km_per_s": 4.8, "lifetime_ps": 26, "percent_of_heat": 1.0}], "heat_capacity_weighted_anharmonic_linewidth_percent_of_frequency": 1.4, "cubic_forces_at_classical_thermal_displacements_percent_of_harmonic": 16, "four_phonon_percent_of_heat_carrying_phonons_scattering": 5, "tunnelling_percent_of_conductivity": 2}, "ground_state": {"method": "r²SCAN+rVV10", "program": "dft", "energy_above_hull_meV_per_atom": 0, "magnetic_order": "none"}, "notes_on_the_results": {"notes": ["The direction of the lowest principal value lies 1° from the normal to a and b.", "The conductivity would be 6% higher without four-phonon scattering, and 2% lower in the relaxation-time approximation.", "Our own correction for the longest sound waves, which phono3py's mesh samples poorly, gives 10% of the conductivity.", "The grains' walls are taken to scatter every phonon. The conductivity in grains includes 0.09 W/(m K) of tunnelling, which was calculated again with the walls' scattering added to the modes' widths. The values by axis within one grain include tunnelling.", "By the fitted force constants, the lowest optical mode at Γ is 72 cm⁻¹, with 88% of its kinetic energy on Se (46% on Se2 and 42% on Se1) and 12% on Cl; and the lowest mode of the waves that double the cell, at q = (0, 0, 1/2), is 18 cm⁻¹, with 49% of its kinetic energy on Se (25% on Se2 and 23% on Se1), 30% on Nb and 21% on Cl (11% on Cl2 and 10% on Cl1). Under 40 cm⁻¹ the fit can be off by tens of cm⁻¹, and can hide a weak instability. A mode can be low because its atoms are heavy, so these shares needn't show which atom is held most loosely.", "A separate calculation of its harmonic spectrum, by frozen waves, found no imaginary mode at its own wavevectors."]}, "run_times": {"this_property": ["Drawing of randomly displaced supercells: 2 s on 4 vCPUs (AMD EPYC).", "r²SCAN+rVV10 single point, 146 runs: from 6 s (30 atoms, 12 k-points) to 51 s (50 atoms, 12 k-points) on 16 vCPUs (AMD EPYC), summing to 31 min.", "r²SCAN DFPT permittivity and Born charges with their ground state (10 atoms, 100 k-points, further k-points of its own for the field's response): 3.0 min on 4 vCPUs (Intel Xeon 6975P-C).", "phono3py and FourPhonon, phonon Boltzmann transport with three-phonon scattering and randomly sampled four-phonon processes, after a fit of force constants to given forces (10 atoms, 891 three-phonon q-points): 9.2 min on 16 vCPUs (AMD EPYC).", "Together these used 11 vCPU-hours."]}}